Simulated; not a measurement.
{"formula": "Fe8Ni2Ge", "space_group": "C2/m", "property": "magnetocrystalline anisotropy and orbital moments", "method": {"name": "r²SCAN with spin–orbit coupling, in the projected form, by second variation, summed by tetrahedra, without the spins' canting", "program": "dft", "known_error": "On 20 ferromagnetic metals in our tests, given their measured structures and orders, it had the measured easy direction for 16 and the anisotropy constant within a factor of two for 10, but another order can reverse its sign. r²SCAN has no unique form for spins that can tilt. On 60 random magnets with small cells, in the DFT code but with smearing, older PAW data and coarser k-meshes, the spin–orbit part in its multicollinear form, which we trust less, differed from the projected form's by a median of 21%, and had the other sign for 6."}, "notes": ["These values belong to the calculated collinear order, which may well not be the real one, and another order would have others.", "The anisotropy field is 2K/M, the magnetic hardness is √(K/μ₀M²), and the bound on the energy product is for a coercivity as large as that field.", "The anisotropy is for 0 K, and includes the dipolar energy. We haven't tested the orbital moments against measurements.", "An element's sites are numbered as they come in the structure.", "The remaining notes are on the crystal's structure and ground state.", "r²SCAN puts the magnetic metals Cr, Fe and Co too low in energy beside many of their compounds, so one that has been made can seem unstable, most of all where that element is among its competing phases.", "r²SCAN can give a metal moments that are too large, or that the real one lacks, and can choose the wrong order."], "values": {"anisotropy_constant_MJ_per_m3": 0.31, "anisotropy_energy_meV_per_magnetic_atom": 0.025, "easy_axis": "[−0.19 0 1]", "hard_axis": "[0.68 0 1]", "direction_is_clear_of_the_k_point_error": true, "anisotropy_field_T": 0.37, "magnetic_hardness_parameter": 0.3, "bound_on_the_energy_product_kJ_per_m3": 507, "spin_magnetisation_T": 2.08, "orbital_moments_μB": {"spins along [−0.19 0 1]": {"Fe1": 0.047, "Fe2": 0.053, "Fe3": 0.054, "Fe4": 0.055, "Ni": 0.064}, "spins along b": {"Fe1": 0.051, "Fe2": 0.051, "Fe3": 0.058, "Fe4": 0.056, "Ni": 0.063}}}, "structure": {"cell": {"a": 14.213, "b": 3.076, "c": 6.177, "beta": 105.98}, "sites": [["Fe", "4i", 0.0919, 0, 0.4483], ["Fe", "4i", 0.1822, 0, 0.9089], ["Fe", "4i", 0.3574, 0, 0.811], ["Fe", "4i", 0.4532, 0, 0.2786], ["Ni", "4i", 0.2755, 0, 0.3652], ["Ge", "2a", 0, 0, 0]], "relaxed_in": "r²SCAN", "starting_structure": "a calculated one from the Alexandria database"}, "ground_state": {"method": "r²SCAN", "program": "dft", "energy_above_hull_meV_per_atom": 59, "magnetic_order": "ferromagnetic"}, "notes_on_the_results": {"notes": ["Spin–orbit coupling is added to the collinear state by second variation. In r²SCAN the spin moments within atomic spheres are Fe1 2.88, Fe2 2.89, Fe3 2.81, Fe4 2.75, Ni 0.84, Ge −0.10 μB. The magnetic atoms are taken to be those of Fe1, Fe2, Fe3, Fe4 and Ni.", "The easiest direction is [−0.19 0 1]. Spins along b cost 0.0251 meV per magnetic atom more, and along [0.68 0 1], the hardest, 0.0289. The barrier between the first two is K = 0.309 MJ/m³, to within about 0.022 from the k-points and how they are summed.", "In meV per magnetic atom, the energy along b less that along [−0.19 0 1] is made of +0.0274 from spin–orbit coupling in second variation with smearing, +0.0036 from removing the smearing and −0.0059 from the dipolar fields between the atoms (without a sample's shape). Half the change in each element's spin–orbit energy is Fe +0.0232, Ni +0.0021, Ge +0.0017. That splits what two elements cause together equally between them, and would add up to the first part if second order were exact.", "Orbital moments are means over a site's atoms, projected on orthogonalised (Löwdin) atomic orbitals, in second variation, and positive where parallel to the atom's spin.", "The dipolar part is summed over the spin density of the run without spin–orbit coupling. It leaves out each atom's field on itself, taking an atom to be all the points that lie nearest to it. With touching spheres as the atoms, it would be −0.0057 meV per magnetic atom, in place of −0.0059.", "In its projected form, r²SCAN sees the spin density only along the direction that is being tested, so a tilt of the spins away from that direction has no exchange field. Symmetry lets the spins cant when they lie along some of these directions. The projected form leaves out the energy of that canting, which can exceed the whole anisotropy, and reverse its sign.", "The finest k-mesh has 2,304 points. The directions' energies are summed on it by tetrahedra, which have no smearing but converge more slowly with the k-mesh. The density, the spin and orbital moments and the elements' shares have a Gaussian smearing of 0.1 eV. The PAW data and the cutoff, of 561 eV, are the defaults of the DFT code."]}, "run_times": {"this_property": ["r²SCAN single point (11 atoms, 288 k-points, spin-polarised): 27 s on 8 vCPUs (Intel Xeon).", "NumPy and SciPy, dipolar sum over the spin density: 4 s on 8 vCPUs (Intel Xeon).", "r²SCAN single point with force-theorem magnetic anisotropy, continued from the converged state (11 atoms, 288 k-points, 2,304-point k-mesh for the non-self-consistent bands, spin-polarised): 7.7 min on 8 vCPUs (Intel Xeon).", "Together these used 65 vCPU-minutes."]}}